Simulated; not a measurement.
{"formula": "AuAlSe2", "space_group": "P2_1/m", "property": "optical response and colour of a metal", "method": {"name": "r²SCAN+rVV10", "program": "dft", "known_error": "In our tests on 21 metals, its reflectance near 633 nm missed the measured one by 4 percentage points in the median, but by 19 to 28 in copper, TiN and AuAl₂, and in an earlier test by 38 in VN."}, "notes": ["The spectrum is that of independent particles, without local fields or spin–orbit coupling. The free electrons' damping isn't calculated, but taken as 0.1 eV. The transitions between bands are smeared by 0.1 eV, and their lifetimes, which would smooth peaks and dips, are left out.", "A reflectance is a flat surface's at normal incidence, and the colour is that of its mirror reflection in daylight. They and ε are means over polarisations. The film is free-standing and has that mean ε, and the sunlight is AM1.5G. The sphere is far smaller than the wavelength, and a value for a range is a mean over photon energy. The dip is the lowest clear local minimum from 390 to 750 nm, and its place is only rough.", "r²SCAN+rVV10 puts the filled d bands of Au too high, so any transitions from them begin too low, in a true metal by some tenths of an eV. Local fields would change ε most for light polarised perpendicular to its layers.", "The lowest plasmon is taken as the first energy at which ε₁ rises through zero with an ε₂ under 2, or under 5 if that zero is sharp. The strongest peak of energy loss can lie far higher. Over 8 eV ε₁ often grazes zero, so the plasmon can be many eV wide, and another zero could have counted. Its energy hasn't been tested against measurement."], "caution": "The crystal's structure or ground state is in some doubt; see the notes after the results.", "structure": {"cell": {"a": 7.669, "b": 3.783, "c": 7.954, "beta": 116.75}, "sites": [["Au", "2e", 0.1064, 0.25, 0.1155], ["Al", "2e", 0.5228, 0.25, 0.85], ["Se", "2e", 0.6961, 0.25, 0.1961], ["Se", "2e", 0.6949, 0.25, 0.6704]], "relaxed_in": "r²SCAN+rVV10", "starting_structure": "a calculated one from the Alexandria database"}, "values": {"unscreened_plasma_energy_of_free_electrons_eV": 1.53, "least_unscreened_plasma_energy_over_polarisations_eV": 0.17, "polarisation_of_plasmon_and_onset": "in the direction in which the crystal conducts best", "lowest_plasmon_eV": 14.98, "interband_onset_eV": null, "reflectance_percent": {"450 nm": 21, "550 nm": 19, "633 nm": 20, "650 nm": 20}, "permittivity_at_633_nm": {"ε1": 3.9, "ε2": 3.0}, "dip_in_reflectance": {"wavelength_nm": 520, "reflectance_percent": 18}, "interband_ε2": {"0.5 eV": 7.7, "0.75 eV": 27, "1 eV": 11, "1.25 eV": 5.9, "1.5 eV": 4.1, "2 eV": 2.9, "3 eV": 2.5, "5 eV": 8.4}, "colour_CIELAB": {"L*": 51, "a*": 4, "b*": -3, "C*": 5}, "sunlight_absorbed_by_an_opaque_piece_percent": 71, "daylight_through_a_10_nm_film_percent": 76, "width_of_hyperbolic_range_eV": 0.05, "absorption_of_a_small_sphere_in_water_um2_per_um3": {"400 to 700 nm": 8.2, "700 to 1350 nm": 10}, "mean_interband_ε2_from_800_to_2500_nm": 12}, "ground_state": {"method": "r²SCAN+rVV10", "program": "dft", "energy_above_hull_meV_per_atom": 90, "magnetic_order": "none"}, "notes_on_the_results": {"notes": ["The free electrons' plasma energy is 1.53 eV (2.2 along b, 1.5 at 57° from c and 0.2 at 30° from a). The plasmon is given for light polarised in the direction in which the crystal conducts best. That polarisation's ε₁ first rises through zero at 0.36 eV, but with an ε₂ of 19 that is too damped to count as a plasmon. The lowest zero that is sharp, or has little loss, is the plasmon at 14.98 eV.", "Up to 8 eV, the mean ε₂ of the transitions between bands has local peaks of 29 at 0.8 eV and 10 at 5.5 eV. For light polarised in the direction in which the crystal conducts best, the ε₂ of the transitions between bands is already over 1 at 0.3 eV, the lowest energy that is looked at, so no onset is given. A clear window, in which it stays under 1 just above the plasmon, is looked for only where the plasmon lies under 5 eV.", "At 633 nm, by axis, ε is 2.3 + 2.3i along b, 2.8 + 6.6i at 56° from c and 6.7 + 0.14i at 29° from a. Depending on the polarisation, the reflectance runs from 12 to 29%, a contrast of 17 points.", "Between 0.5 and 5 eV, a small sphere of it in water absorbs with its most prominent peak at 1.51 eV, where its cross-section for each volume is 17 μm² per μm³ and ε is −2.2 + 3.9i for the polarisation that absorbs most. By 5 eV that cross-section has risen further, to 23. The sphere's plasmon needs ε₁ near −3.5 and a small ε₂.", "From 1.12 eV to 1.17 eV the crystal is hyperbolic: ε₁ is negative for one polarisation and positive for another, and in both larger in size than ε₂. The loss matters least at 1.16 eV, where ε is −10 + 10i along b and 6.2 + 0.05i at 27° from a. Its lower end is set by the negative ε₁, and just beyond it ε is −12 + 12i along b. Its upper end is set by the negative ε₁, and just beyond it ε is −9.4 + 9.4i along b.", "The remaining notes are on the crystal's structure and ground state.", "Another structure of this formula, one built by analogy with a form of AuAlTe₂, in space group Ibam, lies 89 meV per atom below the crystal."]}, "run_times": {"this_property": ["r²SCAN+rVV10 single point with independent-particle optics (8 atoms, 288 k-points, 72-point k-mesh for the optics, 113 bands, k·p interpolation between the k-points): 36 s on 16 vCPUs (AMD EPYC)."]}}